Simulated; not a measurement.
{"formula": "HgTe", "space_group": "F-43m", "property": "the optical frequencies, with the atoms that move in each", "method": {"name": "lattice dynamics at Γ, starting from the crystal as relaxed in revPBE", "program": "our DFT code", "run_in": "revPBE", "as_run": ["Our DFT code calculated the vibrations at Γ by perturbation theory in revPBE, for the relaxed crystal."], "in_general": "The harmonic frequencies at the zone centre of the primitive cell are calculated in the ground state's own method and magnetic order, for a metal or an insulator. They leave out the longitudinal shift, anharmonicity and the rest of the zone, so they can't show that a crystal is stable. Against 15 or more crystals' measurements, r²SCAN's and HSE06's highest frequency was typically 2 or 3% off, more if soft. Our DFT code gives the force constants, or VASP the forces on displaced atoms, from which our own scripts take them. The scripts impose the crystal's symmetry and the acoustic sum rule, and find the modes."}, "notes": ["Our DFT code calculated the vibrations at Γ by perturbation theory in revPBE, for the relaxed crystal."], "values": {"lowest_optical_vibration_at_Γ_in_cm⁻¹": 89, "highest_vibration_at_Γ_without_the_longitudinal_shift_in_cm⁻¹": 89}, "structure": {"cell": {"a": 6.727}, "sites": [["Hg", "4a", 0, 0, 0], ["Te", "4c", 0.25, 0.25, 0.25]], "relaxed_in": "revPBE", "starting_structure": "a measured one from the Crystallography Open Database"}, "notes_on_the_results": {"notes": ["Optical vibrations at Γ in cm⁻¹: 89 (×3). Its kinetic energy is 61% Te and 39% Hg.", "Each element's frequency in cm⁻¹, if one of its atoms moved in every primitive cell, all in step, with the other atoms held, as a root mean square over sites and directions: Hg 55 and Te 69. The root mean square of all the frequencies at Γ, with the three acoustic ones as zero, is 63 cm⁻¹."]}, "run_times": {"this_calculation": ["Our DFT code, revPBE DFPT Γ-point phonons with their ground state (2 atoms, 14×14×14 k-mesh): 65 s on 4 vCPUs (Intel Xeon)."]}}